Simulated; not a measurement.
{"formula": "Ca2TeO5", "space_group": "C2/c", "property": "dielectric response", "method": {"name": "r²SCAN perturbation theory, at 0 K", "program": "dft", "known_error": "In our tests against measurements, in r²SCAN, electronic permittivities of main-group and closed-shell compounds were typically 4% too high (65 crystals), and static ones under 20 were 4% off (85, mostly measured at room temperature)."}, "notes": ["The indices and the reflectance, at normal incidence, hold well below the gap and above the vibrations, and the polarisability is by Clausius and Mossotti's relation. A single permittivity is a mean over directions, and the single index and the reflectance follow from the mean electronic permittivity. The principal indices are listed lowest first, and the birefringence is their spread.", "Tensors have x along a and y in the plane of a and b, and a Born tensor is that of the atom at its site's listed position, with a row for each direction of the field. An element's sites are numbered in the structure's order.", "The listed frequencies are harmonic, at Γ and transverse, with each degenerate set given once. Stability away from Γ wasn't calculated.", "The values leave out spin–orbit coupling.", "The remaining notes are on the crystal's structure and ground state.", "The gap in r²SCAN is typically 20 to 30% too narrow, by our tests."], "structure": {"cell": {"a": 11.067, "b": 5.427, "c": 7.504, "beta": 109.69}, "sites": [["Ca", "8f", 0.173, 0.4729, 0.3352], ["Te", "4a", 0, 0, 0], ["O", "4e", 0, 0.1249, 0.25], ["O", "8f", 0.1311, 0.2331, 0.0279], ["O", "8f", 0.1338, 0.2392, 0.6007]], "relaxed_in": "r²SCAN", "starting_structure": "a calculated one from the Alexandria database"}, "values": {"static_permittivity": 11.0, "electronic_permittivity": 3.45, "ionic_permittivity": 7.55, "refractive_index": 1.86, "principal_refractive_indices": [1.841, 1.855, 1.875], "birefringence": 0.034, "reflectance_below_the_gap": 0.09, "electronic_polarisability_Å3_per_formula_unit": 11.4, "static_permittivity_tensor": [[10.3, 0, -0.9], [0, 10.4, 0], [-0.9, 0, 12.2]], "electronic_permittivity_tensor": [[3.48, 0, -0.04], [0, 3.39, 0], [-0.04, 0, 3.48]], "born_charges_e": [{"site": "Ca", "mean": 2.45, "tensor": [[2.38, -0.07, 0], [0.07, 2.63, 0.03], [0.01, -0.01, 2.35]]}, {"site": "Te", "mean": 5.05, "tensor": [[4.88, -0.45, -0.32], [-0.09, 4.54, -0.02], [-0.32, 0.71, 5.74]]}, {"site": "O1", "mean": -2.13, "tensor": [[-1.53, 0, 0.7], [0, -1.59, 0], [0.7, 0, -3.27]]}, {"site": "O2", "mean": -1.91, "tensor": [[-1.99, -0.39, 0.01], [-0.47, -2.02, 0.02], [0.03, 0.04, -1.72]]}, {"site": "O3", "mean": -2.01, "tensor": [[-2.07, -0.33, -0.2], [-0.37, -2.08, -0.32], [-0.23, -0.3, -1.86]]}], "infrared_active_frequencies_cm-1": [130, 135, 185, 187, 192, 212, 228, 240, 273, 285, 296, 298, 335, 341, 379, 419, 426, 436, 484, 620, 648, 682, 713, 723], "permittivity_that_each_adds": [0.02, 0.3, 0.45, 0.58, 0.13, 0.83, 0.01, 0.79, 0.02, 0.36, 1.78, 0.06, 0.18, 0.28, 0.15, 0.57, 0.0, 0.29, 0.09, 0.18, 0.22, 0.1, 0.04, 0.11], "other_optical_frequencies_cm-1": [140, 150, 163, 184, 205, 217, 238, 247, 281, 281, 312, 320, 425, 446, 469, 469, 604, 610, 673, 746, 775], "highest_polar_longitudinal_frequency_cm-1": 786}, "ground_state": {"method": "r²SCAN", "program": "dft", "energy_above_hull_meV_per_atom": 8, "magnetic_order": "none"}, "notes_on_the_results": {"notes": ["Of the 7.55 that the ions add to the mean permittivity, 1.78 comes from the vibration at 296 cm⁻¹ (kinetic energy 61% O, 25% Te and 14% Ca), 0.83 from that at 212 cm⁻¹ (61% Ca, 24% O and 15% Te) and 0.79 from that at 240 cm⁻¹ (65% Ca, 21% O and 14% Te). The lowest vibration that adds 0.1 or more is at 135 cm⁻¹ (45% Te, 31% O and 24% Ca), and adds 0.30. The polar vibrations' mean frequency, weighted by what each adds and taken over inverse squares, is 251 cm⁻¹.", "The lowest optical vibration's kinetic energy is 44% Te, 31% O and 24% Ca, and the highest one's 99% O.", "The structure's symmetry forbids piezoelectricity.", "The remaining notes are on the crystal's structure and ground state.", "Another structure of this formula, one built by analogy with a form of Ca₂UO₅, in space group P2_1/c, lies 6 meV per atom below the crystal."]}, "run_times": {"this_property": ["r²SCAN DFPT Γ-point phonons, permittivity and Born charges with their ground state (16 atoms, 50 k-points, further k-points of its own for the field's response): 36 s on 16 vCPUs (AMD EPYC)."]}}